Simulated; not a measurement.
{"formula": "RbCdFe2Cl8", "space_group": "C2/m", "property": "a calculation that gave no result", "of": {"calculation": "a sum over the Fermi surface"}, "method": {"name": "a sum over the Fermi surface, for the crystal as relaxed in r²SCAN+U+rVV10 (U = 2.5 eV on Fe)", "program": "dft"}, "notes": ["The remaining notes are on the crystal's structure and ground state.", "r²SCAN+U+rVV10 can choose the wrong magnetic order, or give one to a crystal that really has none."], "caution": "The crystal's structure or ground state is in some doubt; see the notes after the results.", "structure": {"cell": {"a": 10.063, "b": 7.207, "c": 9.322, "beta": 99.38}, "sites": [["Rb", "2a", 0, 0, 0], ["Cd", "2c", 0, 0, 0.5], ["Fe", "4i", 0.394, 0, 0.7153], ["Cl", "4i", 0.2565, 0, 0.4974], ["Cl", "4i", 0.3197, 0, 0.9263], ["Cl", "8j", 0.0328, 0.2488, 0.7114]], "relaxed_in": "r²SCAN+U+rVV10 (U = 2.5 eV on Fe)", "starting_structure": "a calculated one from the Alexandria database"}, "ground_state": {"method": "r²SCAN+U+rVV10", "program": "dft", "energy_above_hull_meV_per_atom": 83, "magnetic_order": "ferromagnetic", "kind_of_order_is_decided_in_this_method": false}, "notes_on_the_results": {"notes": ["The sums over the Fermi surface didn't settle. Its pockets are too small for the densest k-meshes that were used.", "The remaining notes are on the crystal's structure and ground state.", "The magnetic order is undecided, since the lowest states are too close to rank with confidence.", "The ground state's Fermi level lies about 0.1 eV above a gap of about 1.3 eV, with 1 electron between them for every 12 atoms, and about 0.1 eV below a gap of about 1.5 eV, with 1 hole between them for every 12 atoms.", "The crystal comes out as a metal with its U, which suits insulators: a U favours moments, and an order of charges or orbitals that would open a gap can be missed."]}, "run_times": {"this_calculation": ["r²SCAN+U+rVV10 single point with band energies, 26 runs (12 atoms, 324 k-points, spin-polarised): from 52 s (bands at 73 k-points) to 3.6 min (bands at 693 k-points) on 16 vCPUs (Intel Xeon), summing to 44 min.", "BoltzTraP2, band interpolation and Boltzmann transport, 4 runs (12 atoms, 2 bands): from 1 s (73 irreducible k-points) to 8 s (1,242 irreducible k-points) on 4 vCPUs (AMD EPYC), summing to 13 s.", "BoltzTraP2, band interpolation and Boltzmann transport, 2 runs (12 atoms, 2 bands): 24 s (3,737 irreducible k-points) and 4.6 min (10,396 irreducible k-points) on 32 vCPUs (AMD EPYC).", "Together these used 15 vCPU-hours."]}}